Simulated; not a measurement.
{"molecule": "NbF5", "what": "The cross section and rate for the ionisation of niobium pentafluoride by electrons, with its polarisability, in the gas", "formula": "F5Nb", "about": "Each species is calculated as one molecule in vacuum, in its lowest form found. Molecules are chosen to fill series, and some have never been made.", "series": ["The ions of MF5, in the gas", "The ions of NbF4X, in the gas", "The ions of NbX5, in the gas", "The ions of NbFₙ, in the gas", "The ions of NbF₅₋ₙClₙ, in the gas"], "method": {"structure": "The lowest form found of the neutral, a singlet, from starts that the learned potential OrbMol-v2 proposed. It was relaxed in ωB97X-D3(BJ), in PySCF.", "cross_section": "The binary-encounter-Bethe (BEB) model of Kim and Rudd (Phys. Rev. A 50, 3954), a formula with no fitted constant, on the binding and kinetic energies of Hartree–Fock orbitals from PySCF 2.15.1. Those are in def2-TZVP. The level with the largest share (84%) of the orbital that ωB97X-D3(BJ)'s ion lacks is moved to ωB97M-V's vertical ionisation energy, as is any that lies above that, and the others keep Hartree–Fock's energies, which are often too deep. The rates depend strongly on those levels, so they're rougher than the peak. It's the total over all the ions that a collision gives, but leaves out excitation followed by autoionisation. Orbitals of like energies are listed together. Atoms beyond Ne have that basis uncontracted, and SBKJC core potentials, after Huo and Kim (Chem. Phys. Lett. 319, 576). Ionisation from those cores is left out.", "on_G₀W₀'s_levels": "The same sum, on ωB97X-D3(BJ)'s orbitals in that basis, with their binding energies from PySCF's G₀W₀ (density-fitted, by analytic continuation), and with no level moved. Each estimates a band of the photoelectron spectrum, without spin–orbit coupling, though beyond about 20 eV a real band often breaks up into satellites. Levels that DFT puts deeper than 40 eV only keep DFT's energies, and are marked so. A level's make-up is Löwdin's, in the free atoms' orbitals.", "dipole_and_polarisability": "ωB97M-V without its VV10 term, in PySCF, with all electrons in x2c-TZVPPall and diffuse functions. The polarisability is the electronic part alone, from the dipole in small static fields."}, "checks_against_measurements": ["On 1 measured peak cross section of a transition metal's compound, BEB on Hartree–Fock's levels is off by 0.30 Å² (2.0%), but that is too few to judge. BEB on G₀W₀'s levels is off by 9.7%.", "The rates, and the cross sections away from the peak, aren't checked.", "On 23 measured first photoelectron bands of transition metals' compounds (mostly closed shells), G₀W₀ is off by a mean of 0.25 eV (2.6%) and at most 0.7 eV, which passes the limit of 5% that was set beforehand. Their deeper levels aren't checked.", "On 16 measured polarisabilities (of hydrides, halides, three metallocenes and OsO4), ωB97M-V is off by a mean of 0.31 Å³ (3.6%), which passes the limit of 6% that was set beforehand, as do its trends. It had no case like this one, so this counts as unchecked."], "vertical_ionisation_energy_eV": {"ωB97M-V": 15.08, "PBE0-D3(BJ)": 14.58, "r²SCAN-D4": 13.97, "B2GP-PLYP-D3(BJ)": 15.28, "CCSD(T)": 15.27}, "Hartree–Fock_orbitals_[binding_eV,kinetic_eV,electrons]": [[17.8, 88.6, 6, "moved to the ionisation energy"], [18.1, 83.7, 4], [19.0, 83.9, 8], [19.8, 82.8, 2], [20.6, 74.8, 8], [21.2, 79.1, 2], [42.0, 107.3, 2], [43.2, 105.0, 6], [44.3, 105.9, 2], [53.2, 48.7, 6], [82.1, 31.4, 2], [716.6, 1013.4, 10]], "BEB_cross_section_Å²": {"20 eV": 0.524, "30 eV": 2.88, "50 eV": 5.65, "70 eV": 7.02, "100 eV": 7.81, "200 eV": 7.48, "500 eV": 5.1, "1000 eV": 3.29}, "its_peak": {"eV": 126, "Å²": 7.94}, "BEB_rate_coefficient_for_Maxwellian_electrons_m³_per_s": {"kT = 2 eV": {"value": 1e-17, "with_the_methods'_highest_and_lowest_ionisation_energies": [9.2e-18, 1.7e-17]}, "kT = 3 eV": {"value": 2.1e-16, "with_the_methods'_highest_and_lowest_ionisation_energies": [2e-16, 2.8e-16]}, "kT = 5 eV": {"value": 2.9e-15, "with_the_methods'_highest_and_lowest_ionisation_energies": [2.8e-15, 3.4e-15]}, "kT = 10 eV": {"value": 2.7e-14, "with_the_methods'_highest_and_lowest_ionisation_energies": [2.7e-14, 2.9e-14]}}, "on_G₀W₀'s_levels": {"G₀W₀_levels_[binding_eV,kinetic_eV,electrons,make-up]": [[15.3, 91.2, 6, "98% F 2p"], [15.5, 85.5, 4, "99% F 2p"], [16.3, 85.5, 8, "98% F 2p"], [17.1, 84.4, 2, "94% F 2p"], [17.9, 73.4, 8, "76% F 2p, 21% Nb 4d"], [18.3, 80.1, 2, "78% F 2p"], [36.2, 110.2, 2, "94% F 2s"], [37.0, 107.3, 6, "86% F 2s"], [37.7, 107.1, 2, "88% F 2s"], [46.8, 46.8, 6, "91% Nb 4p", "DFT's"], [71.7, 31.3, 2, "97% Nb 4s", "DFT's"], [674.8, 1012.9, 10, "100% F 1s", "DFT's"]], "BEB_cross_section_Å²": {"20 eV": 1.16, "30 eV": 4.04, "50 eV": 7.19, "70 eV": 8.66, "100 eV": 9.43, "200 eV": 8.82, "500 eV": 5.91, "1000 eV": 3.78}, "its_peak": {"eV": 118, "Å²": 9.51}, "BEB_rate_coefficient_for_Maxwellian_electrons_m³_per_s": {"kT = 2 eV": 1.8e-17, "kT = 3 eV": 3.6e-16, "kT = 5 eV": 4.5e-15, "kT = 10 eV": 3.8e-14}, "agreement": "Its first level, at 15.21 eV, is 1% above ωB97M-V's vertical ionisation energy. Its peak is 20% above that on Hartree–Fock's levels, and its rate at kT = 3 eV is 75% above theirs."}, "in_ωB97M-V": {"dipole_moment_D": 0.01, "mean_polarisability_Å³": 6.06}, "atoms_in_ωB97X-D3(BJ)_Å": "Nb 0.000 0.000 0.000; F -0.649 0.681 1.613; F 0.653 -0.677 -1.613; F -0.357 -1.705 0.572; F 1.633 0.761 0.340; F -1.280 0.944 -0.912", "run_times": ["ωB97X-D3(BJ) relaxations of a neutral species, with its vibrations, and its single points in four functionals and with spin–orbit coupling, and its ions at that structure, its Hartree–Fock orbitals and its dipole in small fields, in PySCF (6 atoms): 707 s on 4 vCPUs (AMD EPYC).", "ωB97X-D3(BJ) single points of a neutral and its cation, with the neutral's Hartree–Fock orbitals and G0W0 levels, in PySCF (6 atoms): 67 s on 4 vCPUs (AMD EPYC)."]}